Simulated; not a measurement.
{"formula": "RbYb(SO4)2", "space_group": "P2/c", "property": "refractive index and optical absorption", "method": {"name": "r²SCAN by independent particles, moved to HSE06's gap, without excitons, local fields, phonons or spin–orbit coupling", "program": "dft", "known_error": "We have no test on compounds of ytterbium, and in our tests on 54 other crystals with direct gaps over 1.2 eV, it missed the refractive index measured below the gap by 3% on average."}, "notes": ["Spin–orbit coupling, which is left out, splits a partly filled f shell, and may change the gap and this spectrum markedly.", "The onsets share the error of HSE06's gap. We have no test on such magnets, and in our tests on 44 magnetic insulators of 3d metals HSE06 missed the measured gap by 0.7 eV on average.", "Coordinates of k are in the reciprocal axes of the conventional cell.", "The remaining notes are on the crystal's structure and ground state.", "r²SCAN binds trivalent Yb too weakly, by about 0.6 eV for each Yb atom beyond its usual error, and divalent YbCl₂ by 0.4, in our tests against measurement. It also puts Yb's filled 4f levels too high, which narrows the gap of a compound of divalent Yb or closes it.", "Beside the open 4f shell of trivalent Ce, Eu or Yb, the gap in r²SCAN usually opens at the 4f levels, and was 4 to 8 times too narrow in our tests on five oxides.", "r²SCAN can choose the wrong magnetic order, or give one to a crystal that really has none."], "caution": "Some of these results are doubtful; see the notes after them.", "values": {"refractive_index_at_long_wavelengths": 1.58, "electronic_permittivity": 2.5, "refractive_index_at_589_nm": 1.59, "refractive_index_at_589_nm_by_polarisation": {"at 22° from c": 1.56, "along b": 1.6, "at 16° from a": 1.62}, "birefringence_at_long_wavelengths": 0.055, "birefringence_at_589_nm": 0.06, "abbe_number": 64, "onset_of_direct_absorption_at_1_per_μm_eV": 4.34, "onset_above_band_gap_eV": 0.01, "onset_of_direct_absorption_at_10_per_μm_eV": 4.57, "direct_absorption_at_589_nm_per_μm": 0, "efficiency_of_an_ideal_solar_cell_0.5_μm_thick_by_direct_absorption_percent": 0.0}, "structure": {"cell": {"a": 8.791, "b": 5.093, "c": 7.64, "beta": 95.54}, "sites": [["Rb", "2e", 0, 0.187, 0.25], ["Yb", "2f", 0.5, 0.1009, 0.25], ["S", "4g", 0.2855, 0.3229, 0.8431], ["O", "4g", 0.1433, 0.3143, 0.9236], ["O", "4g", 0.2815, 0.1524, 0.6846], ["O", "4g", 0.3239, 0.4043, 0.2982], ["O", "4g", 0.4185, 0.2091, 0.9593]], "relaxed_in": "r²SCAN", "starting_structure": "a guess, made by putting other elements into another crystal's structure, and relaxing or resizing it with learned potentials"}, "ground_state": {"method": "r²SCAN", "program": "dft", "energy_above_hull_meV_per_atom": 0, "magnetic_order": "ferromagnetic", "kind_of_order_is_decided_in_this_method": false}, "notes_on_the_results": {"notes": ["The shift to HSE06's gap, of 3.49 eV, is probably set by d or f levels. It would then be false for the other transitions, and this spectrum far from the real one.", "Every transition is moved up by 3.49 eV, which makes the least direct gap 4.33 eV, as in HSE06. That is also its band gap.", "The transition across r²SCAN's least direct gap, at the zone-boundary point k = (0.5, 0, 0), is forbidden or nearly so: its Kane energy 2|p|²/m is under 0.01 eV. No transition at that point up to 3.0 eV higher has a mean Kane energy of 1 eV.", "Some polarisation reaches 1 per μm at 4.33 eV, and at 4.41 eV all of them do, a spread of 0.08 eV. The first polarisation lies nearly perpendicular to the ab plane and the last perpendicular to the bc plane, 80° apart.", "Up to 11 eV, the mean ε₂, smoothed by 0.1 eV, has peaks of 0.54 at 4.6 eV and 0.60 at 5.4 eV.", "The shift exceeds the gap that it corrects, so the strength of the absorption near the edge is uncertain. Where that absorption is strong, the index is uncertain too, even at long wavelengths. In a magnet one shift for all transitions is crude, and those within an ion's own shell, which colour many such crystals, are missing. r²SCAN misplaces the f levels of Yb, so the transitions from or to them are unreliable.", "The remaining notes are on the crystal's structure and ground state.", "The magnetic order is undecided, since the lowest states are too close to rank with confidence."]}, "run_times": {"this_property": ["HSE06 single point with band energies (24 atoms, 24 k-points, bands at 7 k-points, spin-polarised): 14 min on 16 vCPUs (Intel Xeon).", "r²SCAN single point with independent-particle optics, 2 runs (24 atoms, 120 k-points, spin-polarised): 54 s (1 k-point for the optics, 41 empty bands) and 23 min (83 empty bands, k·p interpolation between the k-points) on 16 vCPUs.", "Together these used 10 vCPU-hours."]}}